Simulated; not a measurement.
{"formula": "Y6C2PSe3", "space_group": "C2/m", "property": "surface energy and work function", "of": {"face": "(1 0 0)", "terminations": ["YCSe, with Y at 0.20 Å beneath it as cut", "Y, with PSe at 0.29 Å beneath it as cut"]}, "method": {"name": "r²SCAN on a slab", "program": "dft", "known_error": "In our r²SCAN tests, work functions were 0.2 eV too low on average and up to 0.7 (37 faces of 16 crystals), and five elements' mean surface energies within 21% of measurement; compounds' are untested."}, "notes": ["The surface stress is rough: in our test on one face of a metal, it went from 0.8 to 1.9 N/m with the mesh and the thickness.", "The cut breaks 6.5 Y–Se (2.98 to 3.00 Å), 6.5 Y–Y (3.59 Å), 3.2 Y–C (2.52 Å) and 3.2 Y–P (2.79 Å) bonds per nm², for the two new faces together.", "The slab's two sides differ, so its energy and stress are their means, and any pair of numbers is in the order of the terminations.", "The slab is bare and stoichiometric. A learned potential (PET-OMat) chose its cut and starting positions, from which r²SCAN relaxed it, with its middle held. A reconstruction may have been missed, and no other thickness was tried."], "values": {"mean_surface_energy_J_per_m2": 0.73, "work_function_eV": [2.97, 3.01], "mean_tensile_surface_stress_averaged_over_directions_N_per_m": 1.5, "outer_atoms_move_out_from_slab_middle_A": [{"Se": 0.14, "Y": -0.05, "C": -0.23}, {"Y": -0.3}]}, "structure": {"cell": {"a": 17.236, "b": 3.855, "c": 7.982, "beta": 105.36}, "sites": [["Y", "4i", 0.1675, 0, 0.1202], ["Y", "4i", 0.1783, 0, 0.5587], ["Y", "4i", 0.4825, 0, 0.7492], ["C", "4i", 0.3308, 0, 0.6634], ["P", "2a", 0, 0, 0], ["Se", "2c", 0, 0, 0.5], ["Se", "4i", 0.3372, 0, 0.1677]], "relaxed_in": "r²SCAN", "starting_structure": "a calculated one from the Alexandria database", "slab": {"atoms": 24, "thickness_A": 16.6, "surface_cell": {"a": 3.85, "b": 7.98, "gamma": 90.0}}}, "ground_state": {"method": "r²SCAN", "program": "dft", "energy_above_hull_meV_per_atom": 4, "magnetic_order": "none"}, "run_times": {"this_property": ["The learned potential PET-OMat, first guess at the structure, which DFT may not use (12 atoms): 10 s on 4 vCPUs (AMD EPYC).", "The learned potential PET-OMat, screening and relaxations of candidate slabs, 3 runs (at most 112 atoms): from 34 s (1 face) to 2.8 min (16 faces) on 16 vCPUs (Intel Xeon), summing to 4.1 min.", "r²SCAN relaxation in a fixed cell, 5 runs (cell with vacuum): from 30 s (24 atoms, 50 k-points, 4 steps) to 62 s (48 atoms, 20 k-points, 5 steps) on 16 vCPUs (AMD EPYC), summing to 3.9 min.", "r²SCAN single point, 9 runs: from 25 s (12 atoms, 840 k-points) to 93 s (48 atoms, 48 k-points, cell with vacuum) on 16 vCPUs (AMD EPYC), summing to 8.4 min.", "Together these used 4.4 vCPU-hours.", "These runs were for 5 cuts of its faces together."]}}